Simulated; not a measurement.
{"material": "amorphous Ge₃₀Te₃₆Se₃₄", "nominal_atomic_percent": {"Ge": 30.0, "Se": 34.0, "Te": 36.0}, "how_its_cells_were_made": "A learned potential (a NEP) cooled 6 melts of about 100 atoms (starting temperature 1200 K) at 0.7 K/ps, under 0.3 GPa, and another, PET-MAD, annealed them. VASP, in r²SCAN+rVV10 without spin, then relaxed each glass's atoms and volume at 0 K. The melts were cooled under a load, which was chosen to bring six trial glasses near their measured densities. So fast a quench leaves more disorder than a real glass has, and the composition may really crystallise or unmix.", "cell": "Number 3 of 6. One cell's values scatter about the glass's.", "atoms_in_the_cell": {"Ge": 30, "Se": 34, "Te": 36}, "structure": {"method": "A learned potential's quench, last relaxed in r²SCAN+rVV10 by our DFT code.", "cubic_cell_side_angstrom": 14.823, "positions_angstrom": {"Ge": [[7.18, 10.5, 9.68], [12.32, 0.19, 2.92], [4.1, 8.71, 9.28], [4.16, 4.43, 4.44], [13.3, 14.7, 9.14], [12.7, 1.9, 5.97], [7.76, 0.98, 8.9], [10.09, 4.48, 6.32], [7.64, 2.67, 0.07], [5.86, 13.42, 7.77], [6.89, 5.16, 6.79], [10.23, 0.24, 0.02], [4.17, 2.86, 1.12], [0.12, 13.94, 12.28], [1.45, 10.07, 1.93], [1.09, 6.68, 3.73], [8.28, 10.05, 3.11], [8.78, 8.4, 11.31], [1.01, 4.95, 10.55], [10.8, 8.06, 5.21], [12.48, 6.37, 12.19], [6.65, 10.2, 14.15], [8.94, 5.33, 13.83], [3.42, 5.47, 7.79], [1.21, 7.31, 11.33], [14.05, 11.66, 0.08], [2.44, 5.23, 13.77], [14.47, 7.18, 0.73], [3.61, 7.34, 6.15], [4.88, 11.08, 2.52]], "Se": [[6.39, 10.89, 4.31], [14.53, 14.06, 14.68], [9.59, 6.77, 6.86], [2.91, 7.45, 12.99], [5.45, 2.87, 3.18], [5.48, 1.75, 14.32], [2.05, 7.7, 1.78], [14.05, 8.14, 12.36], [11.21, 13.43, 1.53], [7.5, 11.66, 7.66], [5.04, 9.32, 1.0], [4.62, 3.64, 6.71], [7.88, 4.78, 1.11], [13.39, 0.67, 11.41], [8.07, 7.69, 2.88], [13.72, 6.29, 3.07], [1.2, 4.72, 8.17], [2.76, 11.08, 3.61], [4.15, 5.16, 0.6], [13.08, 2.14, 8.3], [13.01, 8.05, 6.08], [4.95, 10.56, 10.55], [7.62, 8.23, 9.22], [12.21, 4.15, 5.29], [1.41, 8.06, 5.61], [8.82, 10.8, 11.4], [0.29, 4.94, 14.65], [3.9, 12.77, 6.52], [8.16, 3.79, 5.17], [8.62, 3.15, 12.81], [1.84, 4.42, 3.96], [8.63, 1.1, 1.55], [4.98, 6.65, 4.32], [4.79, 9.17, 7.04]], "Te": [[6.8, 0.48, 6.24], [12.15, 11.37, 13.16], [1.54, 9.06, 9.44], [5.39, 12.51, 13.62], [0.23, 1.55, 4.93], [10.71, 6.96, 10.42], [14.56, 13.93, 3.8], [2.59, 3.4, 11.91], [13.32, 4.39, 10.77], [12.09, 1.91, 14.2], [12.98, 11.88, 6.87], [1.99, 1.59, 1.69], [12.47, 2.63, 1.98], [7.48, 7.49, 13.37], [6.0, 14.3, 10.22], [2.64, 14.3, 11.66], [11.48, 5.84, 14.5], [13.8, 10.67, 2.5], [4.29, 14.67, 4.82], [8.79, 14.12, 12.87], [10.56, 7.19, 2.79], [2.06, 0.82, 9.34], [11.16, 13.29, 8.68], [7.47, 3.73, 9.23], [0.56, 13.56, 8.11], [9.88, 0.55, 10.6], [1.53, 10.65, 14.18], [12.53, 9.46, 8.14], [10.9, 0.27, 5.14], [14.26, 11.55, 11.43], [4.57, 6.19, 9.96], [10.07, 10.55, 4.96], [8.67, 11.2, 0.81], [2.52, 13.89, 0.63], [5.33, 13.48, 1.42], [10.19, 3.3, 8.68]]}}, "density": {"method": "The volume that VASP's r²SCAN+rVV10 gave after the learned potential's quench.", "known_error": "It was about 4% under the measured density in 32 chalcogenide glasses and films.", "g_per_cm3": 4.82}, "thermal_conductivity": {"method": "Calculated by the harmonic theory of Allen and Feldman, in r²SCAN+rVV10 without spin, by our plane-wave PAW DFT code. That relaxed the cell's atoms again at its volume, to 0.003 eV/Å, and found its force constants by perturbation theory, at 300 eV and Γ. They were interpolated to 4×4×4 wavevectors, with the long-ranged forces of the Born charges. A mode's diffusivity sums its couplings to the others by the heat flux, and we gave that sum's delta function a Gaussian's standard deviation of 0.35 meV, which is four spacings of the lower half of the modes. The modes have Bose–Einstein statistics, and the structure is frozen at every temperature. Anharmonicity, the long free paths of sound waves, any electrons' heat and a film's interfaces are left out.", "known_error": "It usually reads low, and it failed its check on changes. For about 35 chalcogenide glasses and films at room temperature, it gave a median of about 0.75 of the measured value, and 0.6 to 1.15 for eight in ten. Most bulk selenides read about 0.7, as did Ge₂Sb₂Te₅, the best-measured film, while one laboratory's films and two Te-rich glasses mostly read high. It followed the changes among bulk Ge–Ga–Se glasses, but among like tellurides it did worse than assuming none. Other temperatures are unchecked, and many such glasses soften or crystallise below 600 K.", "at_300_k_w_per_m_k": 0.125, "along_x_y_and_z_at_300_k_w_per_m_k": [0.13, 0.118, 0.129], "by_temperature_w_per_m_k": {"100 K": 0.115, "150 K": 0.121, "200 K": 0.124, "250 K": 0.125, "300 K": 0.125, "400 K": 0.126, "500 K": 0.127, "600 K": 0.127}}, "dielectric_response": {"method": "Perturbation theory in r²SCAN+rVV10 by our DFT code, on one shifted k-point, with the ions' part from the harmonic modes at Γ. One soft mode can dominate that part in a cell.", "known_error": "These weren't checked against measurements, and defect levels in a quenched cell's gap can inflate them. In 99 chalcogenide cells the electronic constant was a median 6% above that of a method in VASP, and the static one 9%. In this cell, the program warned that the k-points may be too few for this response.", "electronic_dielectric_constant": 9.53, "static_dielectric_constant": 15.3, "mean_born_charges_e": {"Ge": 2.23, "Se": -1.55, "Te": -0.39}}, "run_times": ["r²SCAN+rVV10 relaxation, perturbation theory with a field and Allen–Feldman sums in our DFT code (100 atoms): 2,833 s on 16 vCPUs (AMD EPYC)."]}